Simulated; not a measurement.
{"formula": "BaTi4O9", "space_group": "Pmmn", "property": "permittivity and refractive index", "units": {}, "notes": ["The starting structure is a calculated one from the Materials Project, with 28 atoms in the primitive cell.", "A method without structure_from relaxed the crystal itself. Its time sums all of its runs on this crystal, with any search of magnetic orders. A method with structure_from starts from that ground state, whose runs its time leaves out, and so does one with relaxed_again_from, which then relaxes the crystal by its own method. Runs on elements and free atoms, which many crystals share, are mostly left out too. Machines differ, so like runs' times can differ severalfold. K-points are counted before symmetry."], "notes_on_several_methods": [{"methods": ["B3LYP", "HSE06", "HSE06+D3", "HSEsol", "PBE0", "r²SCAN0", "r²SCANh"], "note": "The force constants come from a coarser k-mesh than usual, and are corrected by the change that r²SCAN shows between the two."}, {"methods": ["B3LYP", "HSE06", "HSE06+D3", "HSEsol", "PBE0", "r²SCAN0", "r²SCANh"], "note": "Those differ slightly, which adds to the error of any difference between the runs, and can by itself fail a check."}], "caution": "Some of these results are doubtful; see the notes after them.", "calculated": {"the local density approximation": [{"method": "LDA", "program": "our DFT code", "structure_from": "LDA", "calculation": "the dielectric response", "qualified_as": {"refractive index": "of the electrons alone, at long wavelengths", "birefringence": "of the electrons alone, at long wavelengths; in size"}, "values": {"static permittivity": 49.6, "electronic permittivity": 5.79, "refractive index": 2.41, "birefringence": 0.0883}, "details": {"static permittivity": "a mean over directions, with 59.8 along a, 43.7 along b and 45.4 along c of the calculated Pmmn cell", "electronic permittivity": "a mean over directions, with 5.85 along a, 5.55 along b and 5.97 along c of the calculated Pmmn cell", "refractive index": "a mean over directions, with 2.42 along a, 2.36 along b and 2.44 along c of the calculated Pmmn cell"}, "vCPU_hours": 0.51, "longest_run": "Our DFT code, LDA DFPT Γ-point phonons with their ground state (28 atoms, 112 k-points): 78 s on 16 vCPUs (AMD EPYC)"}], "GGAs": [{"method": "BLYP", "program": "our DFT code", "structure_from": "BLYP", "calculation": "the dielectric response", "qualified_as": {"refractive index": "of the electrons alone, at long wavelengths", "birefringence": "of the electrons alone, at long wavelengths; in size"}, "values": {"static permittivity": 74.3, "electronic permittivity": 5.62, "refractive index": 2.37, "birefringence": 0.0657}, "details": {"static permittivity": "a mean over directions, with 109 along a, 47.1 along b and 66.4 along c of the calculated Pmmn cell", "electronic permittivity": "a mean over directions, with 5.77 along a, 5.46 along b and 5.63 along c of the calculated Pmmn cell", "refractive index": "a mean over directions, with 2.4 along a, 2.34 along b and 2.37 along c of the calculated Pmmn cell"}, "vCPU_hours": 0.98, "longest_run": "Our DFT code, BLYP DFPT Γ-point phonons, permittivity and Born charges with their ground state (28 atoms, 48 k-points, further k-points of its own for the field's response): 1.9 min on 16 vCPUs (Intel Xeon)"}, {"method": "PBE", "program": "our DFT code", "structure_from": "PBE", "calculation": "the dielectric response", "qualified_as": {"refractive index": "of the electrons alone, at long wavelengths", "birefringence": "of the electrons alone, at long wavelengths; in size"}, "values": {"static permittivity": 68.0, "electronic permittivity": 5.67, "refractive index": 2.38, "birefringence": 0.0631}, "details": {"static permittivity": "a mean over directions, with 94.2 along a, 48.4 along b and 61.4 along c of the calculated Pmmn cell", "electronic permittivity": "a mean over directions, with 5.78 along a, 5.48 along b and 5.75 along c of the calculated Pmmn cell", "refractive index": "a mean over directions, with 2.41 along a, 2.34 along b and 2.4 along c of the calculated Pmmn cell"}, "vCPU_hours": 1.7, "longest_run": "Our DFT code, PBE DFPT Γ-point phonons, permittivity and Born charges with their ground state (28 atoms, 24 k-points, 288-point k-mesh for the field's response in a reduced basis): 6.2 min on 16 vCPUs (AMD EPYC)"}, {"method": "PBEsol", "program": "our DFT code", "structure_from": "PBEsol", "calculation": "the dielectric response", "qualified_as": {"refractive index": "of the electrons alone, at long wavelengths", "birefringence": "of the electrons alone, at long wavelengths; in size"}, "values": {"static permittivity": 57.1, "electronic permittivity": 5.76, "refractive index": 2.4, "birefringence": 0.0783}, "details": {"static permittivity": "a mean over directions, with 71.9 along a, 46.8 along b and 52.5 along c of the calculated Pmmn cell", "electronic permittivity": "a mean over directions, with 5.82 along a, 5.53 along b and 5.91 along c of the calculated Pmmn cell", "refractive index": "a mean over directions, with 2.41 along a, 2.35 along b and 2.43 along c of the calculated Pmmn cell"}, "vCPU_hours": 0.7, "longest_run": "Our DFT code, PBEsol DFPT Γ-point phonons with their ground state (28 atoms, 112 k-points): 1.7 min on 16 vCPUs (AMD EPYC)"}, {"method": "revPBE", "program": "our DFT code", "structure_from": "revPBE", "calculation": "the dielectric response", "qualified_as": {"refractive index": "of the electrons alone, at long wavelengths", "birefringence": "of the electrons alone, at long wavelengths; in size"}, "values": {"static permittivity": 86.1, "electronic permittivity": 5.6, "refractive index": 2.37, "birefringence": 0.0596}, "details": {"static permittivity": "a mean over directions, with 131 along a, 54.1 along b and 73.3 along c of the calculated Pmmn cell", "electronic permittivity": "a mean over directions, with 5.74 along a, 5.46 along b and 5.62 along c of the calculated Pmmn cell", "refractive index": "a mean over directions, with 2.4 along a, 2.34 along b and 2.37 along c of the calculated Pmmn cell"}, "vCPU_hours": 1.3, "longest_run": "Our DFT code, revPBE DFPT Γ-point phonons with their ground state (28 atoms, 160 k-points): 3.8 min on 16 vCPUs (Intel Xeon)"}, {"method": "RPBE", "program": "our DFT code", "structure_from": "RPBE", "calculation": "the dielectric response", "qualified_as": {"refractive index": "of the electrons alone, at long wavelengths", "birefringence": "of the electrons alone, at long wavelengths; in size"}, "values": {"static permittivity": 92.7, "electronic permittivity": 5.57, "refractive index": 2.36, "birefringence": 0.0585}, "details": {"static permittivity": "a mean over directions, with 145 along a, 55.9 along b and 76.7 along c of the calculated Pmmn cell", "electronic permittivity": "a mean over directions, with 5.72 along a, 5.44 along b and 5.55 along c of the calculated Pmmn cell", "refractive index": "a mean over directions, with 2.39 along a, 2.33 along b and 2.35 along c of the calculated Pmmn cell"}, "vCPU_hours": 1.4, "longest_run": "Our DFT code, RPBE DFPT Γ-point phonons with their ground state (28 atoms, 160 k-points): 3.7 min on 16 vCPUs (AMD EPYC)"}], "GGAs with dispersion forces": [{"method": "PBE+D3", "program": "our DFT code", "structure_from": "PBE+D3", "calculation": "the dielectric response", "qualified_as": {"refractive index": "of the electrons alone, at long wavelengths", "birefringence": "of the electrons alone, at long wavelengths; in size"}, "values": {"static permittivity": 55.4, "electronic permittivity": 5.69, "refractive index": 2.38, "birefringence": 0.0733}, "details": {"static permittivity": "a mean over directions, with 71.5 along a, 44.4 along b and 50.2 along c of the calculated Pmmn cell", "electronic permittivity": "a mean over directions, with 5.79 along a, 5.46 along b and 5.81 along c of the calculated Pmmn cell", "refractive index": "a mean over directions, with 2.41 along a, 2.34 along b and 2.41 along c of the calculated Pmmn cell"}, "vCPU_hours": 1.9, "longest_run": "Our DFT code, PBE+D3 DFPT Γ-point phonons, permittivity and Born charges with their ground state (28 atoms, 24 k-points, 288-point k-mesh for the field's response in a reduced basis): 7.1 min on 16 vCPUs (AMD EPYC)"}, {"method": "revPBE+D3", "program": "our DFT code", "structure_from": "revPBE+D3", "calculation": "the dielectric response", "qualified_as": {"refractive index": "of the electrons alone, at long wavelengths", "birefringence": "of the electrons alone, at long wavelengths; in size"}, "values": {"static permittivity": 55.6, "electronic permittivity": 5.65, "refractive index": 2.38, "birefringence": 0.0768}, "details": {"static permittivity": "a mean over directions, with 72.6 along a, 45.4 along b and 48.7 along c of the calculated Pmmn cell", "electronic permittivity": "a mean over directions, with 5.77 along a, 5.41 along b and 5.78 along c of the calculated Pmmn cell", "refractive index": "a mean over directions, with 2.4 along a, 2.33 along b and 2.4 along c of the calculated Pmmn cell"}, "vCPU_hours": 1.1, "longest_run": "Our DFT code, revPBE+D3 DFPT Γ-point phonons with their ground state (28 atoms, 112 k-points): 3.5 min on 16 vCPUs (Intel Xeon)"}], "meta-GGAs": [{"method": "r²SCAN", "program": "our DFT code", "structure_from": "r²SCAN", "calculation": "the dielectric response", "qualified_as": {"refractive index": "of the electrons alone, at long wavelengths", "birefringence": "of the electrons alone, at long wavelengths; in size"}, "caution": "Some of these results are doubtful; see the notes after them.", "values": {"static permittivity": 46.2, "electronic permittivity": 5.21, "refractive index": 2.28, "birefringence": 0.0698}, "details": {"static permittivity": "a mean over directions, with 57.4 along a, 36.9 along b and 44.4 along c of the calculated Pmmn cell", "electronic permittivity": "a mean over directions, with 5.26 along a, 5.03 along b and 5.34 along c of the calculated Pmmn cell", "refractive index": "a mean over directions, with 2.29 along a, 2.24 along b and 2.31 along c of the calculated Pmmn cell"}, "vCPU_hours": 0.47, "longest_run": "Our DFT code, r²SCAN DFPT Γ-point phonons, permittivity and Born charges with their ground state (28 atoms, 24 k-points, further k-points of its own for the field's response): 1.8 min on 16 vCPUs (Intel Xeon)", "notes_on_the_results": {"notes": ["The k-mesh may be coarse for the vibrations. It wasn't refined further, since a small error in their forces would change the static permittivity by under 4%."]}}, {"method": "r²SCAN", "program": "VASP 6.6.1", "structure_from": "r²SCAN", "calculation": "the dielectric response", "qualified_as": {"refractive index": "of the electrons alone, at long wavelengths", "birefringence": "of the electrons alone, at long wavelengths; in size"}, "notes": ["VASP calculated the response to a field from finite fields, and the vibrations at Γ from displacements in r²SCAN, for the crystal as our DFT code relaxed it."], "values": {"static permittivity": 46.6, "electronic permittivity": 5.19, "refractive index": 2.28, "birefringence": 0.0692}, "details": {"static permittivity": "a mean over directions, with 58.5 along a, 36.8 along b and 44.4 along c of the calculated Pmmn cell", "electronic permittivity": "a mean over directions, with 5.23 along a, 5.01 along b and 5.32 along c of the calculated Pmmn cell", "refractive index": "a mean over directions, with 2.29 along a, 2.24 along b and 2.31 along c of the calculated Pmmn cell"}}, {"method": "r²SCAN", "program": "our DFT code", "structure_from": "r²SCAN+rVV10", "calculation": "the dielectric response", "qualified_as": {"refractive index": "of the electrons alone, at long wavelengths", "birefringence": "of the electrons alone, at long wavelengths; in size"}, "values": {"electronic permittivity": 5.22, "refractive index": 2.28, "birefringence": 0.0775}, "details": {"electronic permittivity": "a mean over directions, with 5.27 along a, 5.02 along b and 5.37 along c of the calculated Pmmn cell", "refractive index": "a mean over directions, with 2.3 along a, 2.24 along b and 2.32 along c of the calculated Pmmn cell"}, "vCPU_hours": 1.9, "longest_run": "Our DFT code, r²SCAN+rVV10 finite-difference Γ-point phonons with their ground state (28 atoms, 24 k-points): 6.8 min on 16 vCPUs (Intel Xeon)", "time_is_shared_with": ["r²SCAN+rVV10"]}, {"method": "r²SCAN", "program": "our DFT code", "structure_from": "r²SCAN+D4", "calculation": "the dielectric response", "qualified_as": {"refractive index": "of the electrons alone, at long wavelengths", "birefringence": "of the electrons alone, at long wavelengths; in size"}, "values": {"electronic permittivity": 5.22, "refractive index": 2.28, "birefringence": 0.0726}, "details": {"electronic permittivity": "a mean over directions, with 5.27 along a, 5.02 along b and 5.36 along c of the calculated Pmmn cell", "refractive index": "a mean over directions, with 2.29 along a, 2.24 along b and 2.31 along c of the calculated Pmmn cell"}, "vCPU_hours": 0.79, "longest_run": "Our DFT code, r²SCAN+D4 finite-difference Γ-point phonons with their ground state (28 atoms, 24 k-points): 2.4 min on 16 vCPUs (AMD EPYC)", "time_is_shared_with": ["r²SCAN+D4"]}, {"method": "r²SCAN+D3", "program": "our DFT code", "structure_from": "r²SCAN+D3", "calculation": "the dielectric response", "qualified_as": {"refractive index": "of the electrons alone, at long wavelengths", "birefringence": "of the electrons alone, at long wavelengths; in size"}, "caution": "Some of these results are doubtful; see the notes after them.", "values": {"static permittivity": 43.2, "electronic permittivity": 5.22, "refractive index": 2.28, "birefringence": 0.0747}, "details": {"static permittivity": "a mean over directions, with 52.6 along a, 35.4 along b and 41.6 along c of the calculated Pmmn cell", "electronic permittivity": "a mean over directions, with 5.27 along a, 5.02 along b and 5.36 along c of the calculated Pmmn cell", "refractive index": "a mean over directions, with 2.29 along a, 2.24 along b and 2.32 along c of the calculated Pmmn cell"}, "vCPU_hours": 0.93, "longest_run": "Our DFT code, r²SCAN+D3 DFPT Γ-point phonons, permittivity and Born charges with their ground state (28 atoms, 24 k-points, further k-points of its own for the field's response): 3.5 min on 16 vCPUs (Intel Xeon)", "notes_on_the_results": {"notes": ["The k-mesh may be coarse for the vibrations. It wasn't refined further, since a small error in their forces would change the static permittivity by under 4%."]}}, {"method": "r²SCAN+D4", "program": "our DFT code", "structure_from": "r²SCAN+D4", "calculation": "the dielectric response", "values": {"static permittivity": 44.6}, "details": {"static permittivity": "a mean over directions, with 54.4 along a, 36.3 along b and 43.2 along c of the calculated Pmmn cell"}, "vCPU_hours": 0.79, "longest_run": "Our DFT code, r²SCAN+D4 finite-difference Γ-point phonons with their ground state (28 atoms, 24 k-points): 2.4 min on 16 vCPUs (AMD EPYC)", "time_is_shared_with": ["r²SCAN"]}, {"method": "r²SCAN+rVV10", "program": "our DFT code", "structure_from": "r²SCAN+rVV10", "calculation": "the dielectric response", "values": {"static permittivity": 42.7}, "details": {"static permittivity": "a mean over directions, with 51.6 along a, 35.4 along b and 41.2 along c of the calculated Pmmn cell"}, "vCPU_hours": 1.9, "longest_run": "Our DFT code, r²SCAN+rVV10 finite-difference Γ-point phonons with their ground state (28 atoms, 24 k-points): 6.8 min on 16 vCPUs (Intel Xeon)", "time_is_shared_with": ["r²SCAN"]}], "hybrid functionals": [{"method": "B3LYP", "program": "our DFT code", "structure_from": "B3LYP", "calculation": "the dielectric response", "qualified_as": {"refractive index": "of the electrons alone, at long wavelengths", "birefringence": "of the electrons alone, at long wavelengths; in size"}, "values": {"static permittivity": 51.4, "electronic permittivity": 4.78, "refractive index": 2.19, "birefringence": 0.0373}, "details": {"static permittivity": "a mean over directions, with 66.7 along a, 38.1 along b and 49.4 along c of the calculated Pmmn cell", "electronic permittivity": "a mean over directions, with 4.81 along a, 4.68 along b and 4.85 along c of the calculated Pmmn cell", "refractive index": "a mean over directions, with 2.19 along a, 2.16 along b and 2.2 along c of the calculated Pmmn cell"}, "vCPU_hours": 32, "longest_run": "Our DFT code, B3LYP DFPT Γ-point phonons with their ground state (28 atoms, 18 k-points): 45 min on 32 vCPUs (Intel Xeon)"}, {"method": "HSE06", "program": "our DFT code", "structure_from": "HSE06", "calculation": "the dielectric response", "qualified_as": {"refractive index": "of the electrons alone, at long wavelengths", "birefringence": "of the electrons alone, at long wavelengths; in size"}, "caution": "Some of these results are doubtful; see the notes after them.", "values": {"static permittivity": 46.8, "electronic permittivity": 4.73, "refractive index": 2.17, "birefringence": 0.0518}, "details": {"static permittivity": "a mean over directions, with 56.3 along a, 37.4 along b and 46.6 along c of the calculated Pmmn cell", "electronic permittivity": "a mean over directions, with 4.72 along a, 4.62 along b and 4.84 along c of the calculated Pmmn cell", "refractive index": "a mean over directions, with 2.17 along a, 2.15 along b and 2.2 along c of the calculated Pmmn cell"}, "vCPU_hours": 9.4, "longest_run": "Our DFT code, HSE06 DFPT permittivity and Born charges with their ground state (28 atoms, 8 k-points): 14 min on 16 vCPUs (Intel Xeon)"}, {"method": "HSE06+D3", "program": "our DFT code", "structure_from": "HSE06+D3", "calculation": "the dielectric response", "qualified_as": {"refractive index": "of the electrons alone, at long wavelengths", "birefringence": "of the electrons alone, at long wavelengths; in size"}, "caution": "Some of these results are doubtful; see the notes after them.", "values": {"static permittivity": 39.3, "electronic permittivity": 4.75, "refractive index": 2.18, "birefringence": 0.0656}, "details": {"static permittivity": "a mean over directions, with 45.2 along a, 33.7 along b and 39.1 along c of the calculated Pmmn cell", "electronic permittivity": "a mean over directions, with 4.74 along a, 4.61 along b and 4.9 along c of the calculated Pmmn cell", "refractive index": "a mean over directions, with 2.18 along a, 2.15 along b and 2.21 along c of the calculated Pmmn cell"}, "vCPU_hours": 5.4, "longest_run": "Our DFT code, HSE06+D3 DFPT Γ-point phonons with their ground state (28 atoms, 18 k-points): 5.9 min on 32 vCPUs (AMD EPYC)"}, {"method": "HSEsol", "program": "our DFT code", "structure_from": "HSEsol", "calculation": "the dielectric response", "qualified_as": {"refractive index": "of the electrons alone, at long wavelengths", "birefringence": "of the electrons alone, at long wavelengths; in size"}, "values": {"static permittivity": 42.3, "electronic permittivity": 4.77, "refractive index": 2.18, "birefringence": 0.0616}, "details": {"static permittivity": "a mean over directions, with 49.1 along a, 35.9 along b and 41.9 along c of the calculated Pmmn cell", "electronic permittivity": "a mean over directions, with 4.75 along a, 4.65 along b and 4.92 along c of the calculated Pmmn cell", "refractive index": "a mean over directions, with 2.18 along a, 2.16 along b and 2.22 along c of the calculated Pmmn cell"}, "vCPU_hours": 21, "longest_run": "Our DFT code, HSEsol DFPT Γ-point phonons with their ground state (28 atoms, 18 k-points): 21 min on 32 vCPUs (AMD EPYC)"}, {"method": "PBE0", "program": "our DFT code", "structure_from": "PBE0", "calculation": "the dielectric response", "qualified_as": {"refractive index": "of the electrons alone, at long wavelengths", "birefringence": "of the electrons alone, at long wavelengths; in size"}, "caution": "Some of these results are doubtful; see the notes after them.", "values": {"static permittivity": 46.2, "electronic permittivity": 4.7, "refractive index": 2.17, "birefringence": 0.0514}, "details": {"static permittivity": "a mean over directions, with 55.9 along a, 37 along b and 45.6 along c of the calculated Pmmn cell", "electronic permittivity": "a mean over directions, with 4.7 along a, 4.59 along b and 4.82 along c of the calculated Pmmn cell", "refractive index": "a mean over directions, with 2.17 along a, 2.14 along b and 2.19 along c of the calculated Pmmn cell"}, "vCPU_hours": 17, "longest_run": "Our DFT code, PBE0 DFPT Γ-point phonons with their ground state (28 atoms, 18 k-points): 23 min on 32 vCPUs (AMD EPYC)"}, {"method": "r²SCAN0", "program": "our DFT code", "structure_from": "r²SCAN0", "calculation": "the dielectric response", "qualified_as": {"refractive index": "of the electrons alone, at long wavelengths", "birefringence": "of the electrons alone, at long wavelengths; in size"}, "caution": "Some of these results are doubtful; see the notes after them.", "values": {"static permittivity": 38.0, "electronic permittivity": 4.51, "refractive index": 2.12, "birefringence": 0.0586}, "details": {"static permittivity": "a mean over directions, with 43.8 along a, 31.5 along b and 38.6 along c of the calculated Pmmn cell", "electronic permittivity": "a mean over directions, with 4.5 along a, 4.4 along b and 4.65 along c of the calculated Pmmn cell", "refractive index": "a mean over directions, with 2.12 along a, 2.1 along b and 2.16 along c of the calculated Pmmn cell"}, "vCPU_hours": 22, "longest_run": "Our DFT code, r²SCAN0 DFPT Γ-point phonons with their ground state (28 atoms, 18 k-points): 38 min on 32 vCPUs (Intel Xeon)"}, {"method": "r²SCANh", "program": "our DFT code", "structure_from": "r²SCANh", "calculation": "the dielectric response", "qualified_as": {"refractive index": "of the electrons alone, at long wavelengths", "birefringence": "of the electrons alone, at long wavelengths; in size"}, "caution": "Some of these results are doubtful; see the notes after them.", "values": {"static permittivity": 42.8, "electronic permittivity": 4.88, "refractive index": 2.21, "birefringence": 0.0626}, "details": {"static permittivity": "a mean over directions, with 51.9 along a, 34.7 along b and 42 along c of the calculated Pmmn cell", "electronic permittivity": "a mean over directions, with 4.9 along a, 4.73 along b and 5.01 along c of the calculated Pmmn cell", "refractive index": "a mean over directions, with 2.21 along a, 2.18 along b and 2.24 along c of the calculated Pmmn cell"}, "vCPU_hours": 17, "longest_run": "Our DFT code, r²SCANh DFPT Γ-point phonons with their ground state (28 atoms, 18 k-points): 28 min on 32 vCPUs (AMD EPYC)"}]}, "notes_on_the_results": {"notes_on_several_methods": [{"methods": ["HSE06", "HSE06+D3", "PBE0", "r²SCAN0", "r²SCANh"], "note": "The field's k-mesh was a little too coarse. So the response is corrected by two thirds of the change that r²SCAN shows from that mesh to a converged one, since HSE06's electronic permittivity changed by about that share in our tests."}]}}